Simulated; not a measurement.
{"formula": "InAl3Te4", "space_group": "P6_3mc", "property": "phonon spectrum", "method": {"name": "harmonic phonons by finite displacements in r²SCAN+rVV10", "program": "The DFT code for the forces and phonopy 4.13 for the interpolation, with our own scripts for the force constants and sums", "known_error": "In our tests of r²SCAN on insulators without moments, the highest optical frequency at Γ, without any longitudinal shift, was typically 1.3% from the measured one (91 crystals) and the entropy at 298 K 1.2% (62), with nine in ten within about 6 and 4%, but one soft polar mode was 30% too low."}, "notes": ["The force constants are from frozen waves at 4 distinct wavevectors, on a superlattice that is at least 8 Å across.", "The LO–TO splitting is from Born charges and ε∞ found by perturbation theory with r²SCAN.", "The sums over the modes are given whether or not the crystal survives to each temperature, and leave out anharmonicity and thermal expansion.", "An instability between the calculated wavevectors could be missed, as could a weak one to a uniform strain.", "The Debye temperature is that of a Debye spectrum with the same mean frequency, and can lie far from the usual one, which rests on the sound waves.", "The dispersion's lines are in the reciprocal axes of the conventional cell, and run from Γ up to the wave that doubles the primitive cell. A point with * is interpolated, which is least sure for the lowest branches, and can make a real mode imaginary. At ζ = 0 the longitudinal modes have their shift for that direction. On a superlattice under 10 Å across, a low mode with * can be off by half or more, as one was in our test of HfVGe.", "The values leave out spin–orbit coupling.", "The remaining notes are on the crystal's structure and ground state.", "Without spin–orbit coupling, a narrow gap in r²SCAN+rVV10 of a compound of Sb, Te, Hg or Tl can be too wide as well as too narrow."], "caution": "Some of these results are doubtful; see the notes after them.", "structure": {"cell": {"a": 4.131, "c": 34.981}, "sites": [["In", "2a", 0, 0, 0], ["Al", "2a", 0, 0, 0.0758], ["Al", "2b", "1/3", "2/3", 0.2494], ["Al", "2b", "1/3", "2/3", 0.3227], ["Te", "2a", 0, 0, 0.2138], ["Te", "2a", 0, 0, 0.3581], ["Te", "2b", "1/3", "2/3", 0.1113], ["Te", "2b", "1/3", "2/3", 0.9576]], "relaxed_in": "r²SCAN+rVV10", "starting_structure": "a calculated one, made by putting other elements into a structure from the Materials Project or the Crystallography Open Database and relaxing it with the learned potential PET-OMat"}, "values": {"has_imaginary_modes": null, "highest_frequency_cm-1": 434, "optical_frequencies_at_gamma_cm-1": [11, 11, 13, 13, 18, 18, 21, 24, 33, 42, 42, 42, 42, 50, 50, 50, 50, 93, 95, 98, 99, 147, 147, 147, 147, 185, 187, 255, 255, 255, 255, 257, 257, 257, 257, 259, 259, 259, 259, 273, 276, 362, 364, 434, 434], "frequencies_at_zone_boundary_cm-1": {"A": [6, 6, 6, 6, 12, 12, 16, 16, 16, 16, 30, 30, 42, 42, 42, 42, 50, 50, 50, 50, 94, 94, 98, 98, 147, 147, 147, 147, 187, 187, 255, 255, 255, 255, 257, 257, 257, 257, 259, 259, 259, 259, 276, 276, 364, 364, 434, 434], "M": [40, 40, 46, 47, 54, 55, 57, 57, 57, 57, 70, 70, 73, 74, 79, 79, 87, 87, 99, 99, 121, 121, 126, 126, 151, 151, 166, 166, 172, 172, 218, 218, 244, 244, 246, 246, 248, 248, 288, 288, 296, 296, 312, 312, 340, 340, 419, 419], "L": [40, 40, 47, 47, 55, 55, 57, 57, 57, 57, 70, 70, 74, 74, 79, 79, 87, 87, 99, 99, 121, 121, 126, 126, 151, 151, 166, 166, 172, 172, 218, 218, 244, 244, 246, 246, 248, 248, 288, 288, 296, 296, 312, 312, 340, 340, 419, 419]}, "dispersion_cm-1": {"(ζ, 0, 0)": {"ζ = 0": [0, 0, 0, 11, 11, 13, 13, 18, 18, 21, 24, 33, 42, 42, 42, 42, 49, 49, 50, 50, 93, 95, 98, 99, 147, 147, 147, 152, 185, 187, 255, 255, 255, 256, 257, 257, 257, 258, 259, 259, 259, 273, 276, 282, 362, 364, 434, 434], "ζ = 1/4*": [30, 31, 31, 32, 41, 41, 42, 43, 54, 55, 57, 57, 63, 64, 65, 65, 82, 83, 92, 92, 100, 100, 104, 104, 149, 149, 164, 164, 175, 175, 243, 243, 249, 249, 252, 252, 253, 253, 283, 283, 286, 287, 289, 290, 349, 349, 426, 426], "ζ = 1/2": [40, 40, 46, 47, 54, 55, 57, 57, 57, 57, 70, 70, 73, 74, 79, 79, 87, 87, 99, 99, 121, 121, 126, 126, 151, 151, 166, 166, 172, 172, 218, 218, 244, 244, 246, 246, 248, 248, 288, 288, 296, 296, 312, 312, 340, 340, 419, 419]}, "(ζ, ζ, 0)": {"ζ = 0": [0, 0, 0, 11, 11, 13, 13, 18, 18, 21, 24, 33, 42, 42, 42, 42, 49, 49, 50, 50, 93, 95, 98, 99, 147, 147, 147, 152, 185, 187, 255, 255, 255, 256, 257, 257, 257, 258, 259, 259, 259, 273, 276, 282, 362, 364, 434, 434], "ζ = 1/3*": [22, 22, 31, 31, 46, 46, 68, 68, 74, 74, 74, 74, 82, 82, 95, 95, 106, 106, 111, 111, 112, 112, 115, 115, 161, 161, 162, 162, 168, 168, 218, 218, 266, 266, 270, 270, 273, 273, 276, 276, 280, 280, 281, 281, 334, 334, 417, 417], "ζ = 1/2": [40, 40, 46, 47, 54, 55, 57, 57, 57, 57, 70, 70, 73, 74, 79, 79, 87, 87, 99, 99, 121, 121, 126, 126, 151, 151, 166, 166, 172, 172, 218, 218, 244, 244, 246, 246, 248, 248, 288, 288, 296, 296, 312, 312, 340, 340, 419, 419]}, "(0, 0, ζ)": {"ζ = 0": [0, 0, 0, 11, 11, 13, 13, 18, 18, 21, 24, 33, 42, 42, 42, 42, 49, 49, 50, 50, 93, 95, 98, 99, 147, 147, 147, 147, 187, 187, 255, 255, 255, 255, 257, 257, 257, 257, 259, 259, 259, 259, 276, 276, 364, 364, 434, 434], "ζ = 1/4*": [3, 3, 6, 9, 9, 15, 15, 17, 18, 18, 27, 32, 42, 42, 42, 42, 49, 49, 50, 50, 94, 95, 98, 99, 147, 147, 147, 147, 187, 187, 255, 255, 255, 255, 257, 257, 257, 257, 259, 259, 259, 259, 276, 276, 364, 364, 434, 434], "ζ = 1/2": [6, 6, 6, 6, 12, 12, 16, 16, 16, 16, 30, 30, 42, 42, 42, 42, 50, 50, 50, 50, 94, 94, 98, 98, 147, 147, 147, 147, 187, 187, 255, 255, 255, 255, 257, 257, 257, 257, 259, 259, 259, 259, 276, 276, 364, 364, 434, 434]}}, "density_of_states": {"bin_width_cm-1": 25, "percent_of_modes": [2, 13, 15, 12, 8, 1, 10, 1, 2, 4, 11, 10, 1, 3, 1, 0, 3, 1]}, "mean_frequency_cm-1": 164, "mean_frequency_by_element_cm-1": {"In": 116, "Al": 266, "Te": 100}, "debye_temperature_of_the_mean_frequency_K": 315, "widest_gap_cm-1": 53, "branch_groups": [{"branches": 24, "range_cm-1": [0, 126], "kinetic_energy_percent": {"Te": 79, "In": 12}}, {"branches": 6, "range_cm-1": [147, 187], "kinetic_energy_percent": {"In": 50, "Te": 48}}, {"branches": 14, "range_cm-1": [218, 312], "kinetic_energy_percent": {"Al": 86, "Te": 14}}, {"branches": 2, "range_cm-1": [333, 364], "kinetic_energy_percent": {"Al": 86}}, {"branches": 2, "range_cm-1": [417, 434], "kinetic_energy_percent": {"Al": 98}}], "zero_point_energy_meV_per_atom": 30.6, "vibrational_free_energy_meV_per_atom": {"50 K": 29, "100 K": 23, "200 K": -1, "298 K": -36, "600 K": -185, "1000 K": -441}, "vibrational_entropy_J_per_K_mol_atoms": {"50 K": 7.2, "100 K": 16.2, "200 K": 29.4, "298 K": 38.3, "600 K": 55.1, "1000 K": 67.7}, "isochoric_heat_capacity_J_per_K_mol_atoms": {"50 K": 9.8, "100 K": 16.1, "200 K": 21.5, "298 K": 23.2, "600 K": 24.5, "1000 K": 24.8}, "isochoric_specific_heat_at_298_K_J_per_g_K": 0.263, "mean_on_site_force_constant_N_per_m": {"In": 125, "Al": 126, "Te": 106}, "rms_displacement_along_one_axis_at_298_K_Å": null, "rms_displacement_along_one_axis_at_0_K_Å": null, "rms_displacement_by_axis_at_298_K_Å": null}, "ground_state": {"method": "r²SCAN+rVV10", "program": "dft", "energy_above_hull_meV_per_atom": 15, "magnetic_order": "none"}, "notes_on_the_results": {"notes": ["The mode of 6 cm⁻¹ at A is within the calculation's noise of zero, and so might be imaginary.", "The optical frequencies at Γ are without the shift of the longitudinal modes, which takes none above the highest.", "The zone's boundary is listed only where a wave doubles the cell. The softest mode there has 72% of its kinetic energy on Te, 17% on In and 11% on Al, and moves the atoms mostly perpendicular to c.", "A mode at Γ or on the zone's boundary is too soft, beside the calculation's noise, to be sure of its frequency or that it's real, so the displacements are unsettled and may be far off, and the sums at 50 to 200 K are less sure than the rest."]}, "run_times": {"this_property": ["r²SCAN+rVV10 single point (16 atoms, 128 k-points): 67 s on 4 vCPUs (Intel Xeon).", "r²SCAN+rVV10 single point, 56 runs: from 21 s (16 atoms, 128 k-points) to 2.3 min (32 atoms, 64 k-points) on 16 vCPUs, summing to 69 min.", "r²SCAN DFPT permittivity and Born charges with their ground state (16 atoms, 49 k-points, 162-point k-mesh for the density and further k-points of its own for the field's response): 1.7 min on 16 vCPUs (Intel Xeon).", "phonopy, phonon spectrum and thermal properties from given force constants (16 atoms): 5 s on 4 vCPUs (Intel Xeon).", "phonopy, phonon density of states from given force constants (16 atoms): 3 s on 4 vCPUs (Intel Xeon).", "phonopy, phonon dispersion from given force constants (16 atoms): 2 s on 4 vCPUs (Intel Xeon).", "Together these used 19 vCPU-hours."]}}